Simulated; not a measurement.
{"formula": "RbKMg2H6", "space_group": "P4/mmm", "property": "spin–orbit splittings at the band edges", "method": {"name": "r²SCAN with spin–orbit coupling", "program": "dft", "known_error": "In our tests on 11 semiconductors with no atom heavier than tellurium, r²SCAN's split-off energies were typically 5% under the measured ones (in Carrier and Wei, arXiv:cond-mat/0403409), while its gaps are usually too narrow, and its spin splittings have had only one test against measurement (Sakano et al., arXiv:1205.3005)."}, "notes": ["The bands, and so the gap, were made self-consistent with spin–orbit coupling, with no atom moved.", "The crystal has an inversion, which with time reversal keeps every level twofold, so no band's spins are split.", "The remaining notes are on the crystal's structure and ground state.", "The gap in r²SCAN is typically 20 to 30% too narrow, by our tests."], "values": {"r²SCAN_gap_without_the_coupling_eV": 3.03, "r²SCAN_gap_with_the_coupling_eV": 3.03, "valence_top_at": "Γ", "conduction_bottom_at": "M", "valence_spin_splitting_meV": 0, "valence_spin_splitting_coefficient_α_eV_Å": 0, "conduction_spin_splitting_meV": 0, "conduction_spin_splitting_coefficient_α_eV_Å": 0}, "structure": {"cell": {"a": 4.046, "c": 8.093}, "sites": [["Rb", "1a", 0, 0, 0], ["K", "1b", 0, 0, 0.5], ["Mg", "2h", 0.5, 0.5, 0.2551], ["H", "1c", 0.5, 0.5, 0], ["H", "1d", 0.5, 0.5, 0.5], ["H", "4i", 0, 0.5, 0.2564]], "relaxed_in": "r²SCAN", "starting_structure": "a calculated one, made by putting other elements into a structure from the Materials Project or the Crystallography Open Database and relaxing it with the learned potential PET-OMat"}, "ground_state": {"method": "r²SCAN", "program": "dft", "energy_above_hull_meV_per_atom": 5, "magnetic_order": "none"}, "notes_on_the_results": {"notes": ["Without the coupling, neither edge is a threefold level that lies clear of the other bands, so no split-off energy is given."]}, "run_times": {"this_property": ["r²SCAN+SOC single point with band energies (10 atoms, 64 k-points, with a search for the band edges over many further k-points): 6 s on 16 vCPUs (Intel Xeon)."]}}